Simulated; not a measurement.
{"formula": "HfC", "space_group": "Fm-3m", "property": "the elastic constants, and the bulk, shear and Young's moduli", "method": {"name": "small strains, starting from the crystal as relaxed in r²SCAN+rVV10", "program": "our DFT code", "run_in": "r²SCAN+rVV10", "as_run": ["Our DFT code strained the relaxed crystal, in r²SCAN+rVV10."], "in_general": "The cell is strained slightly along each independent direction, its atoms are relaxed, and the elastic constants are read from the stresses, in the ground state's own method and magnetic order. The moduli are Hill's means for a dense polycrystal at 0 K. They say how a perfect crystal gives at first, and nothing of when it yields or breaks. Our DFT code, VASP or ABINIT gives the forces and stresses, and our own scripts fit the constants to them. Outside our DFT code they also relax the atoms, and they correct VASP's stress for its cutoff."}, "notes": ["Our DFT code strained the relaxed crystal, in r²SCAN+rVV10."], "values": {"bulk_modulus_in_GPa": 250, "shear_modulus_in_GPa": 198, "Young's_modulus_in_GPa": 470}, "structure": {"cell": {"a": 4.631}, "sites": [["Hf", "4a", 0, 0, 0], ["C", "4b", 0.5, 0.5, 0.5]], "relaxed_in": "r²SCAN+rVV10", "starting_structure": "a calculated one from the Materials Project"}, "notes_on_the_results": {"notes": ["Elastic constants in GPa (atoms relaxed under strains of about 2%): C₁₁ = 534, C₁₂ = 108, C₄₄ = 189.", "A polycrystal, by Hill's mean: bulk modulus 250 GPa, shear modulus 198 GPa, Young's modulus 470 GPa, Poisson's ratio 0.19."]}, "run_times": {"this_calculation": ["Our DFT code, r²SCAN+rVV10 relaxation in a fixed cell for the elastic constants, 2 runs (2 atoms, 25×25×25 k-mesh, 1 step): 16 to 19 s each on 16 vCPUs (Intel Xeon)."]}}